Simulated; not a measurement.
{"formula": "La3Zn3Al", "space_group": "C2/m", "property": "Bader charges", "method": {"name": "r²SCAN, with Bader's analysis of the density", "program": "our DFT code", "known_error": "In our tests on over 100 crystals, our DFT code's and VASP's mean charges of an element differed by 0.01 e in the median, and by about 0.3 e at most, in perchlorates, where our DFT code's match a calculation with all the electrons."}, "notes": ["Sites are numbered by element in the order of the structure's list, and are given only where an element's atoms differ by 0.05 e or more.", "A Bader charge is not an oxidation state: in a salt it's usually smaller, and in an alloy it also counts how the atoms share the space.", "Our own script averages the atoms' charges, and gives any maximum of the density on a bond between two like atoms of a non-metal or metalloid to those atoms.", "Electrons between the atoms, as in an electride, count as an atom's unless the density has a maximum there."], "values": {"mean_charges_e": {"La": 1.14, "Zn": -1.08, "Al": -0.18}, "charges_of_unlike_sites_e": {"La1": 1.21, "La2": 1.08, "La3": 1.13, "Zn1": -0.88, "Zn2": -1.1, "Zn3": -1.25}, "mean_basin_volumes_Å3": {"La": 27.1, "Zn": 25.4, "Al": 20.5}}, "structure": {"cell": {"a": 10.631, "b": 4.704, "c": 15.114, "beta": 109.62}, "sites": [["La", "4i", 0.0481, 0, 0.3867], ["La", "4i", 0.1077, 0, 0.9219], ["La", "4i", 0.2717, 0, 0.2313], ["Zn", "4i", 0.37, 0, 0.4634], ["Zn", "4i", 0.4026, 0, 0.9239], ["Zn", "4i", 0.4307, 0, 0.7663], ["Al", "4i", 0.2476, 0, 0.6028]], "relaxed_in": "r²SCAN", "starting_structure": "a calculated one from the Alexandria database"}, "ground_state": {"method": "r²SCAN", "program": "our DFT code", "energy_above_hull_meV_per_atom": 31, "magnetic_order": "none"}, "run_times": {"this_property": ["Our DFT code, r²SCAN single point with Bader charges (14 atoms, 288 k-points): 30 s on 16 vCPUs (AMD EPYC)."]}}